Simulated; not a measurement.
{"formula": "Mg2Te2O7", "space_group": "Cm", "property": "point defect", "of": {"defect": "Te vacancy", "site_is_one_of": [["Te", "2a", 0.2654, 0, 0.567], ["Te", "2a", 0.7218, 0, 0.371]]}, "method": {"name": "HSE06 supercell at one k-point, with the atoms held where r²SCAN left them after a search in PBEsol, and corrected for its size", "program": "VASP 6.6.1, with our DFT code for the band gap and the permittivities, and pydefect 0.10.1 for the correction", "known_error": "Seven anion vacancies' levels were 0.5 eV from measured ones on average."}, "notes": ["Charges from +2 to −2 were calculated, in a supercell of 66 atoms whose images lie 9.7 Å apart. There, at one mean-value k-point, away from Γ, VASP relaxed 17 defect structures with PBEsol, and then, with r²SCAN, the best at each charge that the defect held. A relaxation stops, often at its first step in the second functional, once it is predicted to gain under 4 meV more in the first or 8 meV in the second, and that gain is counted. One that runs out of steps may have up to 50 meV left. The size correction (after Kumagai and Oba) uses a static permittivity of 6.9 to 15.8 by axis.", "Only the nearest neighbours are listed, so longer bonds may be left out.", "The remaining notes are on the crystal's structure and ground state.", "The gap in r²SCAN is typically 20 to 30% too narrow, by our tests."], "caution": "Some of these results are doubtful; see the notes after them.", "values": {"host_band_gap_eV": 4.49, "stable_charges": [1, -1, -2], "transition_levels": [{"charges": "+1/-1", "above_valence_band_eV": 2.06, "below_conduction_band_eV": 2.43}, {"charges": "-1/-2", "above_valence_band_eV": 2.65, "below_conduction_band_eV": 1.84}]}, "structure": {"cell": {"a": 6.773, "b": 8.132, "c": 5.298, "beta": 96.07}, "sites": [["Mg", "4b", 0, 0.1984, 0], ["Te", "2a", 0.2654, 0, 0.567], ["Te", "2a", 0.7218, 0, 0.371], ["O", "2a", 0.0524, 0, 0.3054], ["O", "2a", 0.0801, 0, 0.8094], ["O", "2a", 0.4293, 0, 0.2801], ["O", "4b", 0.2349, 0.3285, 0.1356], ["O", "4b", 0.386, 0.1922, 0.6793]], "relaxed_in": "r²SCAN", "starting_structure": "a calculated one from the Alexandria database"}, "ground_state": {"method": "r²SCAN", "program": "our DFT code", "energy_above_hull_meV_per_atom": 59, "magnetic_order": "none"}, "notes_on_the_results": {"notes": ["VASP then ran HSE06 on five of the defect's structures and on the perfect cell, with the atoms held. Those are the states that were stable in r²SCAN or might become so, and the hybrid hasn't tested any other charge. The valence-band top is the perfect cell's highest level, moved by r²SCAN's step from its k-point to the true top, and the gap of 4.5 eV is HSE06's by our DFT code. These values leave out spin–orbit coupling, which hardly changes the ground state's gap.", "As the Fermi level rises through the gap, the defect's charge goes from +1 to −1, then −2. (+1/−1) lies 2.06 eV above the valence-band top and 2.43 eV below the conduction-band bottom. It takes more than one electron at once (negative U), and there the charge 0 lies 0.83 eV higher. (−1/−2) lies 2.65 eV above the valence-band top and 1.84 eV below the conduction-band bottom.", "Counting from the valence-band top, the study from r²SCAN's energies, in the same gap, has (+1/−1) at 1.96 eV; (−1/−2) at 2.63 eV.", "At a charge of −1, with one unpaired electron and 96% of the atoms' spin on two O, one O atom nearby moves 1.0 Å, and then has 1 O at 1.35 Å, while one other O atom moves 0.9 Å. At a charge of +1, with one unpaired electron and 98% of the atoms' spin on three O, one O atom nearby moves 1.4 Å towards the site, and then has 2 O at 1.36 Å, while one other O atom moves 0.8 Å towards the site. At a charge of −2, one O atom nearby moves 1.4 Å away from the site, and then has 1 O at 1.50 Å, while 2 other O atoms move 0.7 to 1.2 Å, and 4 atoms have between them formed 1 O–O bond of 1.50 Å and 1 O–Te bond of 1.94 Å.", "At a charge of −1, HSE06 leaves a force of 1.7 eV/Å, net of any in the perfect cell, on an atom, so that state might gain up to some tenths of an eV by relaxing.", "At a charge of +2, +1 and 0 at least one starting structure didn't settle, or rearranged the whole cell, and is left out. It didn't settle on every site, so a lower one may have been missed.", "HSE06 often makes so wide a gap too narrow, by a few tenths of an eV or, in the widest, by over 2 eV, so levels may lie further from one edge or both than is given, and one just inside the true gap may be missed."]}, "run_times": {"this_property": ["Our DFT code, r²SCAN single point (11 atoms, 75 k-points): 12 s on 4 vCPUs (Intel Xeon).", "Our DFT code, HSE06 single point with band energies (11 atoms, 42 k-points, bands at 1 k-point): 25 s on 16 vCPUs (AMD EPYC).", "Our DFT code, r²SCAN single point with band energies (11 atoms, 144 k-points, bands at 4 k-points): 15 s on 4 vCPUs (Intel Xeon).", "Our DFT code, r²SCAN DFPT Γ-point phonons, permittivity and Born charges with their ground state (11 atoms, 75 k-points, further k-points of its own for the field's response): 18 s on 16 vCPUs (AMD EPYC).", "pydefect, finite-size charge corrections, 20 runs: 2 to 3 s each on 4 vCPUs, summing to 42 s.", "Its runs, timed or not, include those on the perfect crystal, and the semilocal search for the defect's structures."]}}